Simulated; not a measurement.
{"formula": "Ag2Al2SeS3", "space_group": "C2", "property": "point defect", "of": {"defect": "S vacancy", "site": ["S", "4c", 0.2508, 0.267, 0.7026]}, "method": {"name": "DD-RSH-CAM supercell at one k-point, with the atoms held where r²SCAN left them after a search in PBEsol, and corrected for its size", "program": "VASP 6.6.1, with our DFT code for the band gap and the permittivities, and pydefect 0.10.1 for the correction", "known_error": "Seven anion vacancies' levels were 0.2 eV from measured ones on average."}, "notes": ["Only the nearest neighbours are listed, so longer bonds may be left out.", "The remaining notes are on the crystal's structure and ground state.", "r²SCAN puts Cu's and Ag's filled d levels too high, so such a compound's gap is typically 0.6 to 1.1 eV too narrow, and can close."], "caution": "Some of these results are doubtful; see the notes after them.", "values": {"host_band_gap_eV": 3.57, "stable_charges": [2, 0, -1, -2], "transition_levels": [{"charges": "+2/0", "above_valence_band_eV": 1.46, "below_conduction_band_eV": 2.11}, {"charges": "0/-1", "above_valence_band_eV": 2.95, "below_conduction_band_eV": 0.62}, {"charges": "-1/-2", "above_valence_band_eV": 3.51, "below_conduction_band_eV": 0.06}]}, "structure": {"cell": {"a": 11.923, "b": 5.751, "c": 5.847, "beta": 118.53}, "sites": [["Ag", "4c", 0.1339, 0, 0.871], ["Al", "4c", 0.127, 0.5177, 0.3822], ["Se", "2a", 0, 0.2957, 0], ["S", "2b", 0, 0.7198, 0.5], ["S", "4c", 0.2508, 0.267, 0.7026]], "relaxed_in": "r²SCAN", "starting_structure": "a calculated one from the Open Quantum Materials Database"}, "ground_state": {"method": "r²SCAN", "program": "our DFT code", "energy_above_hull_meV_per_atom": 3, "magnetic_order": "none"}, "notes_on_the_results": {"notes": ["Charges from +2 to −4 were calculated, in a supercell of 48 atoms whose images lie 10.5 Å apart. There, at one mean-value k-point, away from Γ, VASP relaxed 21 defect structures with PBEsol, and then, with r²SCAN, the best at each charge that the defect held. A relaxation stops, often at its first step in the second functional, once it is predicted to gain under 4 meV more in the first or 8 meV in the second, and that gain is counted. One that runs out of steps may have up to 50 meV left. The size correction (after Kumagai and Oba) uses a static permittivity of 7.7 to 8.0 by axis. Of two sites it is on the one that is lowest at a charge of +2, by 0.11 eV in PBEsol. Its other charges were started only there, and on another site its levels may differ.", "VASP then ran DD-RSH-CAM on six of the defect's structures and on the perfect cell, with the atoms held. Those are the states that were stable in r²SCAN or might become so, and the hybrid hasn't tested any other charge. The valence-band top is the perfect cell's highest level, moved by r²SCAN's step from its k-point to the true top, and the gap of 3.6 eV is DD-RSH-CAM's by our DFT code. DD-RSH-CAM's share of exact exchange falls from 100% at short range to 18% at long range, which is the inverse of the crystal's electronic permittivity, and is half way between at 0.4 Å.", "As the Fermi level rises through the gap, the defect's charge goes from +2 to 0, then −1, then −2. (+2/0) lies 1.46 eV above the valence-band top and 2.11 eV below the conduction-band bottom. It takes more than one electron at once (negative U), and there the charge +1 lies 0.98 eV higher. (0/−1) lies 2.95 eV above the valence-band top and 0.62 eV below the conduction-band bottom. (−1/−2) lies 3.51 eV above the valence-band top and 0.06 eV below the conduction-band bottom.", "Counting from the valence-band top, the study from r²SCAN's energies, in HSE06's gap of 2.9 eV, has (+2/0) at 0.90 eV; (0/−1) at 2.50 eV. That puts (+2/0) 2.02 eV and (0/−1) 0.41 eV below HSE06's conduction-band bottom.", "At a charge of +2, one Al atom nearby moves 1.0 Å away from the site, and then has 2 S at 2.20 Å and 1 Se at 2.32 Å, while one other Al atom moves 0.9 Å away from the site. At a charge of 0, one Ag atom nearby moves 1.3 Å towards the site, and then has 1 Ag at 2.65 Å, 1 Se at 2.70 Å, 2 Al at 2.84 Å and 1 S at 2.94 Å, while one other Ag atom moves 1.2 Å towards the site. At a charge of −1, with one unpaired electron and 74% of the atoms' spin on two Al, two Ag, one Se and one S, one Ag atom nearby moves 1.5 Å towards the site, and then has 2 Al at 2.62 to 2.88 Å, 2 Ag at 2.66 to 3.22 Å, 1 Se at 2.73 Å and 1 S at 3.06 Å, while one other Ag atom moves 1.4 Å towards the site. At a charge of −2, one Ag atom nearby moves 1.6 Å towards the site, and then has 2 Al at 2.49 to 2.89 Å, 2 Ag at 2.71 to 3.10 Å and 1 Se at 2.84 Å, while one other Ag atom moves 1.4 Å towards the site.", "That near the conduction-band bottom, and at so high a charge, (−1/−2) may not lie in the gap at all, given the error of the correction for the cell's size."]}, "run_times": {"this_property": ["Our DFT code, r²SCAN DFPT permittivity and Born charges with their ground state (8 atoms, 96 k-points, further k-points of its own for the field's response): 19 s on 16 vCPUs (AMD EPYC).", "Our DFT code, RPA@r²SCAN dielectric matrix at one q-point with its ground state (8 atoms, 4 k-points, 735 empty bands, 150 eV screening cutoff): 15 s on 16 vCPUs (AMD EPYC).", "Our DFT code, DD-RSH-CAM single point (8 atoms, 60 k-points): 66 s on 16 vCPUs (AMD EPYC).", "Our DFT code, DD-RSH-CAM's screened stand-in single point with band energies (8 atoms, 60 k-points, bands at 3 k-points): 76 s on 16 vCPUs (AMD EPYC).", "Our DFT code, r²SCAN single point (8 atoms, 60 k-points): 9 s on 4 vCPUs (AMD EPYC).", "Our DFT code, HSE06 single point with band energies (8 atoms, 60 k-points, bands at 3 k-points): 57 s on 16 vCPUs (AMD EPYC).", "Our DFT code, r²SCAN single point with band energies (8 atoms, 5×5×5 k-mesh, bands at 4 k-points): 13 s on 4 vCPUs (AMD EPYC).", "Our DFT code, r²SCAN DFPT Γ-point phonons, permittivity and Born charges with their ground state (8 atoms, 96 k-points, further k-points of its own for the field's response): 37 s on 16 vCPUs (AMD EPYC).", "pydefect, finite-size charge corrections, 34 runs: 2 to 4 s each on 4 vCPUs, summing to 84 s.", "Its runs, timed or not, include those on the perfect crystal, and the semilocal search for the defect's structures."]}}